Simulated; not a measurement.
{"formula": "LaBi2O4I", "space_group": "P4/mmm", "property": "electric field gradients and quadrupole couplings", "method": {"name": "r²SCAN", "program": "dft", "known_error": "In our tests on 74 crystals, 83 quadrupole couplings of various elements lay typically 10% from the measured ones, and within 25% four times in five, though small ones can be far off."}, "notes": ["The gradients are for atoms at rest. Vzz is the tensor's principal value of largest size. A coupling is the size of eQVzz/h, for the isotope's tabulated quadrupole moment Q (Stone, IAEA, INDC(NDS)-0833, 2021, and for Bi arXiv:2503.19488). The gradients are calculated with harder PAW data than usual, which can change the gradients at elements other than Bi by about a tenth.", "Spin–orbit coupling is left out, which can move the gradients at and beside Bi and I. In our tests it moved some heavy elements' by next to nothing, and Bi's in Bi₂Se₃ by over half.", "The remaining notes are on the crystal's structure and ground state.", "The gap in r²SCAN is typically 20 to 30% too narrow, by our tests.", "With spin–orbit coupling a gap in r²SCAN is usually too narrow, so it needn't be nearer the real one than the gap without."], "values": {"sites": {"La": {"Vzz_1e21_V_per_m2": -10.4, "asymmetry": 0.0, "isotope": "139La", "quadrupole_coupling_size_MHz": 51.9, "highest_NQR_line_MHz": 11.1}, "Bi": {"Vzz_1e21_V_per_m2": -15.8, "asymmetry": 0.0, "Vzz_axis": "along c", "isotope": "209Bi", "quadrupole_coupling_size_MHz": 161, "highest_NQR_line_MHz": 26.8}, "O": {"Vzz_1e21_V_per_m2": 7.92, "asymmetry": 0.78, "isotope": "17O", "quadrupole_coupling_size_MHz": 4.9, "highest_NQR_line_MHz": 1.34}, "I": {"Vzz_1e21_V_per_m2": 7.61, "asymmetry": 0.0, "isotope": "127I", "quadrupole_coupling_size_MHz": 127, "highest_NQR_line_MHz": 38.0}}}, "structure": {"cell": {"a": 4.008, "c": 9.791}, "sites": [["La", "1a", 0, 0, 0], ["Bi", "2h", 0.5, 0.5, 0.2607], ["O", "4i", 0, 0.5, 0.1539], ["I", "1b", 0, 0, 0.5]], "relaxed_in": "r²SCAN", "starting_structure": "a measured one from the Crystallography Open Database"}, "ground_state": {"method": "r²SCAN", "program": "dft", "energy_above_hull_meV_per_atom": 0, "magnetic_order": "none"}, "notes_on_the_results": {"notes": ["By Löwdin's projections, Bi's p orbital along the axis of Vzz holds 0.67 electrons, and the two across it 0.55 each on average. These counts move charge from anions to cations, so they compare only between sites with like neighbours, and to about 0.03 electron. In our tests an imbalance of under 0.2 electron followed the gradient poorly."]}, "run_times": {"this_property": ["r²SCAN single point with electric field gradients (8 atoms, 256 k-points, 800 eV cutoff): 17 s on 4 vCPUs (AMD EPYC).", "r²SCAN single point (8 atoms, 256 k-points): 9 s on 4 vCPUs (AMD EPYC).", "Together these used 1.7 vCPU-minutes."]}}